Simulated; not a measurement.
{"formula": "La6AsSe2S3", "space_group": "C2/m", "property": "Bader charges", "method": {"name": "r²SCAN+rVV10, with Bader's analysis of the density", "program": "our DFT code", "known_error": "In our tests on over 100 crystals, our DFT code's and VASP's mean charges of an element differed by 0.01 e in the median, and by about 0.3 e at most, in perchlorates, where our DFT code's match a calculation with all the electrons."}, "notes": ["A Bader charge is not an oxidation state: in a salt it's usually smaller, and in an alloy it also counts how the atoms share the space.", "Our own script averages the atoms' charges, and gives any maximum of the density on a bond between two like atoms of a non-metal or metalloid to those atoms.", "Electrons between the atoms, as in an electride, count as an atom's unless the density has a maximum there."], "structure": {"cell": {"a": 18.461, "b": 4.235, "c": 8.475, "beta": 103.35}, "sites": [["La", "4i", 0.1622, 0, 0.592], ["La", "4i", 0.1677, 0, 0.0733], ["La", "4i", 0.497, 0, 0.2521], ["As", "2a", 0, 0, 0], ["Se", "4i", 0.3322, 0, 0.665], ["S", "2c", 0, 0, 0.5], ["S", "4i", 0.333, 0, 0.1672]], "relaxed_in": "r²SCAN+rVV10", "starting_structure": "a calculated one from the Alexandria database"}, "values": {"mean_charges_e": {"La": 1.58, "As": -1.79, "Se": -1.47, "S": -1.58}, "mean_basin_volumes_Å3": {"La": 23.0, "As": 33.9, "Se": 32.6, "S": 28.5}}, "ground_state": {"method": "r²SCAN+rVV10", "program": "our DFT code", "energy_above_hull_meV_per_atom": 9, "magnetic_order": "none"}, "run_times": {"this_property": ["Our DFT code, r²SCAN+rVV10 single point with Bader charges (12 atoms, 288 k-points): 24 s on 16 vCPUs (AMD EPYC)."]}}